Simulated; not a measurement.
{"formula": "CdSb", "space_group": "Pbca", "property": "the elastic constants, and the bulk, shear and Young's moduli", "method": {"name": "small strains, starting from the crystal as relaxed in r²SCAN+D3", "program": "our DFT code", "run_in": "r²SCAN+D3", "as_run": ["Our DFT code strained the relaxed crystal, in r²SCAN+D3."], "in_general": "The cell is strained slightly along each independent direction, its atoms are relaxed, and the elastic constants are read from the stresses, in the ground state's own method and magnetic order. The moduli are Hill's means for a dense polycrystal at 0 K. They say how a perfect crystal gives at first, and nothing of when it yields or breaks. Our DFT code, VASP or ABINIT gives the forces and stresses, and our own scripts fit the constants to them. Outside our DFT code they also relax the atoms, and they correct VASP's stress for its cutoff."}, "notes": ["Our DFT code strained the relaxed crystal, in r²SCAN+D3."], "values": {"bulk_modulus_in_GPa": 49, "shear_modulus_in_GPa": 22, "Young's_modulus_in_GPa": 58}, "structure": {"cell": {"a": 6.489, "b": 8.276, "c": 8.571}, "sites": [["Cd", "8c", 0.0457, 0.1207, 0.1335], ["Sb", "8c", 0.1397, 0.574, 0.8967]], "relaxed_in": "r²SCAN+D3", "starting_structure": "a measured one from the Crystallography Open Database"}, "notes_on_the_results": {"notes": ["Elastic constants in GPa (atoms relaxed under strains of about 1%, x along a and y in the plane of a and b): C₁₁ = 73.6, C₁₂ = 36.9, C₁₃ = 31.8, C₂₂ = 86.8, C₂₃ = 34.2, C₃₃ = 78.5, C₄₄ = 14.5, C₅₅ = 29.8, C₆₆ = 24.2.", "A polycrystal, by Hill's mean: bulk modulus 49.2 GPa, shear modulus 22.1 GPa, Young's modulus 57.8 GPa, Poisson's ratio 0.30."]}, "run_times": {"this_calculation": ["Our DFT code, r²SCAN+D3 relaxation in a fixed cell for the elastic constants, 6 runs (16 atoms, 704 k-points): from 4.7 min to 11 min (both of those: 5 steps) on 16 vCPUs, summing to 46 min."]}}